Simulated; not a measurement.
{"formula": "Hf4FeCo2", "space_group": "R-3m", "property": "Bader charges", "method": {"name": "r²SCAN, with Bader's analysis of the density", "program": "our DFT code", "known_error": "In our tests on over 100 crystals, our DFT code's and VASP's mean charges of an element differed by 0.01 e in the median, and by about 0.3 e at most, in perchlorates, where our DFT code's match a calculation with all the electrons."}, "notes": ["Sites are numbered by element in the order of the structure's list, and are given only where an element's atoms differ by 0.05 e or more.", "A Bader charge is not an oxidation state: in a salt it's usually smaller, and in an alloy it also counts how the atoms share the space.", "Our own script averages the atoms' charges, and gives any maximum of the density on a bond between two like atoms of a non-metal or metalloid to those atoms.", "Electrons between the atoms, as in an electride, count as an atom's unless the density has a maximum there.", "The values leave out spin–orbit coupling.", "The remaining notes are on the crystal's structure and ground state.", "r²SCAN puts the magnetic metals Cr, Fe and Co too low in energy beside many of their compounds, so one that has been made can seem unstable, most of all where that element is among its competing phases.", "r²SCAN can give a metal moments that are too large, or that the real one lacks, and can choose the wrong order."], "caution": "The crystal's structure or ground state is in some doubt; see the notes after the results.", "structure": {"cell": {"a": 4.409, "c": 21.41}, "sites": [["Hf", "6c", 0, 0, 0.1266], ["Hf", "6c", 0, 0, 0.3774], ["Fe", "3a", 0, 0, 0], ["Co", "6c", 0, 0, 0.2518]], "relaxed_in": "r²SCAN", "starting_structure": "a calculated one from the Alexandria database"}, "values": {"mean_charges_e": {"Hf": 1.24, "Fe": -1.23, "Co": -1.86}, "charges_of_unlike_sites_e": {"Hf1": 1.18, "Hf2": 1.29}, "mean_basin_volumes_Å3": {"Hf": 15.6, "Fe": 16.6, "Co": 20.6}}, "ground_state": {"method": "r²SCAN", "program": "our DFT code", "energy_above_hull_meV_per_atom": 143, "magnetic_order": "antiferromagnetic"}, "notes_on_the_results": {"notes": ["The remaining notes are on the crystal's structure and ground state.", "In its magnetic order, a distortion strains the crystal by up to 0.3% and shifts atoms by up to 0.01 Å, which is averaged out in the structure that is given."]}, "run_times": {"this_property": ["Our DFT code, r²SCAN single point with Bader charges (14 atoms, 432 k-points, spin-polarised): 3.0 min on 16 vCPUs (Intel Xeon)."]}}